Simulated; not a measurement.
{"formula": "KV2AsO8", "space_group": "C2/m", "property": "spin–orbit splittings at the band edges", "method": {"name": "r²SCAN with spin–orbit coupling", "program": "dft", "known_error": "In our tests on 11 semiconductors with no atom heavier than tellurium, r²SCAN's split-off energies were typically 5% under the measured ones (in Carrier and Wei, arXiv:cond-mat/0403409), while its gaps are usually too narrow, and its spin splittings have had only one test against measurement (Sakano et al., arXiv:1205.3005)."}, "notes": ["The bands, and so the gap, were made self-consistent with spin–orbit coupling, with no atom moved.", "The crystal has an inversion, which with time reversal keeps every level twofold, so no band's spins are split.", "Coordinates of k are in the reciprocal axes of the conventional cell.", "The remaining notes are on the crystal's structure and ground state.", "In a chromate or an alkali metal's vanadate, the gap in r²SCAN can be too wide, as four were by 15 to 23% in our tests."], "structure": {"cell": {"a": 8.491, "b": 5.437, "c": 7.625, "beta": 94.13}, "sites": [["K", "2a", 0, 0, 0], ["V", "4i", 0.371, 0, 0.6949], ["As", "2c", 0, 0, 0.5], ["O", "4i", 0.2139, 0, 0.5402], ["O", "4i", 0.3178, 0, 0.893], ["O", "8j", 0.0145, 0.232, 0.3301]], "relaxed_in": "r²SCAN", "starting_structure": "a guess, made by putting other elements into another crystal's structure, and relaxing or resizing it with learned potentials"}, "values": {"r²SCAN_gap_without_the_coupling_eV": 2.87, "r²SCAN_gap_with_the_coupling_eV": 2.87, "valence_top_at": "zone-boundary point k = (0, 0, 0.5)", "conduction_bottom_at": "zone-boundary point k = (0.5, 0.5, −0.5)", "valence_spin_splitting_meV": 0, "valence_spin_splitting_coefficient_α_eV_Å": 0, "conduction_spin_splitting_meV": 0, "conduction_spin_splitting_coefficient_α_eV_Å": 0}, "ground_state": {"method": "r²SCAN", "program": "dft", "energy_above_hull_meV_per_atom": 3, "magnetic_order": "none"}, "notes_on_the_results": {"notes": ["Without the coupling, neither edge is a threefold level that lies clear of the other bands, so no split-off energy is given."]}, "run_times": {"this_property": ["r²SCAN+SOC single point with band energies (12 atoms, 63 k-points, with a search for the band edges over many further k-points): 16 s on 16 vCPUs (Intel Xeon)."]}}